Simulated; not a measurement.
{"formula": "Al2GeO4(OH)2", "space_group": "C2/c", "property": "relaxed structure and formation energy", "method": {"name": "r²SCAN", "program": "dft", "known_error": "On oxides and halides in our tests, it missed measured formation enthalpies by 0.07 eV per atom and volumes by 1% on average. Its competing phases and elements may have used any of our builds. Put on one zero, their energies agreed within 0.13 meV per atom in nine of ten, but about one magnetic run in fifty ended in another state."}, "notes": ["The hull is built from a list of measured and predicted phases of these elements, in the same method. Most of those were relaxed by a learned potential and then loosely by DFT, which in a few left the potential's cell as it was.", "A label such as O1 counts that element's sites, in the structure's order.", "The formation energy is relative to fcc Al, diamond Ge, O₂ molecules and H₂ molecules.", "Our list of phases has no other structure of this formula, so none was compared.", "The gap in r²SCAN is typically 20 to 30% too narrow, by our tests."], "values": {"formation_energy_eV_per_atom": -2.305, "energy_above_hull_meV_per_atom": 7, "cohesive_energy_eV_per_atom": 5.28, "band_gap_eV": 5.08, "gap_is_direct": false, "least_direct_gap_eV": 5.14, "density_g_per_cm3": 3.81, "volume_Å3_per_atom": 8.9, "magnetic_order": "none", "dimensions_of_bonding": 3, "is_polar": false, "nearest_neighbours_Å": {"O–H": 0.96, "Ge–O": 1.76, "Al–O": 1.85}, "neighbours": {"Al": "6 O at 1.85 to 1.94 Å [AlO₆ octahedron, angles 78 to 99°]", "Ge": "4 O (2 at 1.76 and 2 at 1.78 Å) [GeO₄ tetrahedron, angles 104 to 116°]", "O1": "1 Ge at 1.78 Å and 2 Al at 1.90 and 1.94 Å", "O2": "1 H at 0.96 Å and 2 Al at 1.85 and 1.87 Å (Al–O–Al 102°)", "O3": "1 Ge at 1.76 Å and 2 Al at 1.89 and 1.93 Å", "H": "1 O at 0.96 Å, facing 1 O at 1.89 Å (O–H···O 152°)"}, "shortest_distances_of_other_pairs_Å": {"Al–Al": 2.87, "Al–Ge": 3.18}, "lowest_mixture_of_other_formulas": [{"formula": "AlO(OH)", "space_group": "Pnma", "share_of_atoms": 0.727, "formation_energy_eV_per_atom": -2.498, "structure_is_from": "the Materials Project"}, {"formula": "GeO2", "space_group": "P4_2/mnm", "share_of_atoms": 0.273, "formation_energy_eV_per_atom": -1.818, "structure_is_from": "the Materials Project"}], "energy_above_that_mixture_meV_per_atom": 7}, "structure": {"cell": {"a": 5.324, "b": 8.405, "c": 8.954, "beta": 102.29}, "sites": [["Al", "8f", 0.0774, 0.134, 0.4139], ["Ge", "4e", 0, 0.778, 0.25], ["O", "8f", 0.0701, 0.0921, 0.91], ["O", "8f", 0.0955, 0.3492, 0.4594], ["O", "8f", 0.2284, 0.1552, 0.2376], ["H", "8f", 0.0664, 0.4039, 0.0505]], "relaxed_in": "r²SCAN", "before_relaxation": {"source": "a calculated one from the Materials Project", "space_group": "C2/c", "cell": {"a": 5.41, "b": 8.448, "c": 9.062, "beta": 102.93}, "sites": [["Al", "8f", 0.0754, 0.1331, 0.4144], ["Ge", "4e", 0, 0.776, 0.25], ["O", "8f", 0.0728, 0.0935, 0.911], ["O", "8f", 0.1008, 0.3491, 0.4564], ["O", "8f", 0.2287, 0.1525, 0.2395], ["H", "8f", 0.0513, 0.4134, 0.0676]]}}, "notes_on_the_results": {"notes": ["DFT reaches this structure both by itself and after a learned potential has taken the relaxation's first steps. No distortion of lower symmetry was looked for, except any that an order of spins or orbitals brings, so the crystal may be unstable against one.", "Through its 6 O, Al shares edges with 3 Al, and corners with 4 Ge. Through its 4 O, Ge shares corners with 8 Al.", "No moments survive from a start with parallel spins.", "The band gap is indirect, from a point near k = (0.12, 0.53, 0.19) to Γ. The least direct gap lies at Γ. Here k is in the reciprocal axes of the conventional cell."]}, "run_times": {"relaxation_and_ground_state": ["The learned potential PET-MAD, first guess at the structure, which DFT may not use (22 atoms): 15 s on 4 vCPUs (AMD EPYC).", "r²SCAN single point, 2 runs (22 atoms, 42 k-points, spin-polarised): 13 to 15 s each on 4 vCPUs (AMD EPYC).", "r²SCAN single point (22 atoms, 196 k-points): 7 s on 16 vCPUs (AMD EPYC).", "r²SCAN relaxation, 2 runs (22 atoms): 8 s (42 k-points, 6 steps) and 8 s (45 k-points, 7 steps) on 16 vCPUs (AMD EPYC).", "r²SCAN single point with band energies, 2 runs (22 atoms, 48 k-points): 8 s (bands at 41 k-points) and 9 s (bands at 104 k-points) on 16 vCPUs (AMD EPYC).", "r²SCAN single point with band energies, 2 runs (22 atoms, 48 k-points): 12 s (bands at 15 k-points) and 13 s (bands at 30 k-points) on 4 vCPUs (AMD EPYC).", "Together these used 15 vCPU-minutes."]}}